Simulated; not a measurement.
{"film": "amorphous In–Ga–Sn oxide (In:Ga:Sn = 1:1:1)", "defect": "one H in an oxygen vacancy", "series": "Single H atoms in oxygen vacancies in amorphous In–Ga–Sn oxide (In:Ga:Sn = 1:1:1), from site to site", "method": "Plane-wave PAW DFT in our DFT code, at the one k-point (¼, ¼, ¼) and at the film's own fixed lattice. r²SCAN found the structures, with the middle of a smooth cutoff at 330 eV in the searches and then at 540 eV. HSE06, DD-PBE0 and HISS are single points at those structures, at 510 eV. DD-PBE0 has 1/ε∞ = 0.269 of exact exchange, by the film's calculated ε∞, and HISS is a double range-separated hybrid. An even number of electrons was relaxed without spin, and then tested for a lower magnetic state in r²SCAN, but in the hybrids only at saddles with a narrow gap. \"HSE06, relaxed\" is no single point, but has each structure converged again in HSE06. At each charge DFT relaxed starting structures about the site, and for a full shell that stayed there a learned potential proposed more. The lowest form at the site was taken, which needn't be the lowest in the cell. Where hops were searched, it then settled, step by step, into any lower minimum that it reaches with its electrons kept, either over less than 0.2 eV or, if that minimum is no hop away, by a way no higher than its lowest hop. Values are for the settled form unless they say otherwise. Only forms with the H on metal were searched, and a hydroxyl beside trapped electrons may lie lower, as one did by 1.1 eV in r²SCAN in a cell of amorphous SnO₂. Further electrons count as the defect's if a metal within 4.2 Å of the H has a good share of them, so their trap may be a new bond beside it. Some starts at −1 moved metals, an O or the H by 1 to 3 Å to make room for one, and how fast such a form arises is unknown. The learned potential followed up only the first round of those starts, and only where that gave a new or lower form. A formation energy has the Fermi level at the conduction edge, counts O from ½O₂ and H from ½H₂ at rest, and has Kumagai and Oba's correction for a charge's images. A level (q/q′) is the Fermi level at which those charges tie. Levels are counted from the same method's conduction edge in the perfect cell, with its atoms at rest, so a negative one is in the gap and a positive one in the band. That edge is at Γ, from a 2×2×2 mesh. Electrons that spread over more than a quarter of the atoms are the band's, and give no value. Atoms' shares and charges, lengths and harmonic wavenumbers are r²SCAN's. A free energy adds the ideal gas and three modes for each atom that comes or goes, and no other change in the film's vibrations or edges. To see whether the glass itself had relaxed, each full shell's form was undone, with any missing O put back in the best of up to 25 holes. A form one hop away wasn't, and may include such a gain. It's the end of one of the lowest few hops, and others may end lower. A metal counts as bonded to O and to H within 2.65 and 2.45 Å for In, 2.35 and 2.2 Å for Ga and 2.6 and 2.35 Å for Sn. A bond to O is broken or made if it passes that by 0.15 Å on both sides. Coordinates are in Å from the O, the vacant site, the H or the middle of two H.", "film's_making": "The film is modelled by 6 cubic and periodic cells of 152 atoms, with no surface and no hydrogen of their own. They're fully oxidised (In at +3, Ga at +3, Sn at +4), so no cation dopes them, and they have no carriers. A learned potential cooled each from a melt, at 30 K/ps from 1,900 to 700 K, at no pressure. Its cations began mixed at random, and cells so small can't show whether they would separate. r²SCAN relaxed the cells to zero pressure, though a cube keeps a shear stress, mostly of 1 to 2 GPa, and aged them: it put a vacancy (neutral, and +2) or a proton at each O, or a hydride beside each metal atom, relaxed, undid that and relaxed again, and kept forms that were over 0.04 eV lower with no O–O or metal–metal bond. A wider search can still find lower ones. A sputtered or ALD film isn't made so, and its structure may differ.", "known_errors": "A random sample of defects was repeated, across some tens of amorphous oxides of In or Sn with various other cations. At the same structures, 34 r²SCAN levels differed in VASP by 0.03 eV, and 70 formation energies by 0.05 (root mean squares; 2 and 4% of the gap). From each method's conduction edge, 136 levels lay on average 0.53 eV higher in r²SCAN than in the RPA with G₀W₀'s edge, and 0.38 higher in HSE06 (20 and 14% of G₀W₀'s gap). DD-PBE0's and HISS's differed from the RPA's by 2 and 4% of it (root mean squares), though their gaps are 19 and 23% wider. None of those was a one-electron level, or that of a hydroxyl's own search. The following tests are of the same methods in amorphous In–Ga–Zn oxides, and not in this film. At 34 sites r²SCAN's search was repeated with twice the effort and another seed. Of their 60 forms, 49 kept their energy within 0.05 eV. Seven came out lower, by up to 0.4 eV (about 30% of r²SCAN's gap), and four higher, by up to 0.75. Forms in five compositions were relaxed again in cells eight times as large, in r²SCAN at the lower cutoff and with no new search. Some bare vacancies then gave their electrons to the band, and fell by 0.4 to 1.5 eV (30% of r²SCAN's gap or more), so the small cell can hold forms that a film wouldn't. They were all three neutral ones whose filled level lay within 0.3 eV of the conduction edge, three of 13 from there to 0.7, and seven of nine at +1 within 0.6, but none of 13 deeper forms. With electrons kept at the defect, 39 levels moved by 0.05 eV (root mean square; 4% of that gap), and 81 formation energies by 0.06, but 20 others, in which more than five atoms move over 0.5 Å, by 0.18 (15%). Those tests were made before starts that rearrange the film were added at −1. With about twice the starts, that form's energy then stayed within 0.05 eV at 11 of 16 sites, fell at two, by up to 0.7 eV (about half of r²SCAN's gap), and rose at three, by up to 0.5. In cells eight times as large, 20 forms with two electrons trapped beside one H were relaxed again too. Five of the nine whose filled level lay over r²SCAN's conduction edge or within 0.3 eV of it gave them to the band, but none of 11 deeper ones. With their electrons kept, their levels moved by 0.05 eV (root mean square; 3% of r²SCAN's gap).", "lab_check": "Nothing that this method gives for defects in this film has been checked against measurements. Against six measured amorphous oxides with Sn or Mg, HSE06's gaps were on average 31% too narrow, and HISS's and DD-PBE0's 12 and 15% off (root mean squares). What follows is of the same method in oxides of In, Ga and Zn alone. We found no measured thermodynamic level or formation energy of this defect in an amorphous film, so those and their trends with composition are unchecked. In crystalline ZnO, r²SCAN makes H on an O site a shallow donor, as is observed. Five of hydrogen's harmonic wavenumbers in crystalline ZnO and In₂O₃ were 5.3% from measured ones in r²SCAN (root mean square, with the stretches' anharmonicity taken out), which just misses our bar of 5%. This defect's two were 8% low and 5% high. HSE06's gap of amorphous InGaZnO₄ is 21% under measured ones, and DD-PBE0's and HISS's are 8 to 9% over.", "cell": {"atoms": "In19 Ga19 Sn19 O95", "side_Å": 12.46, "film's_density_g/cm³": 6.24}, "site": "cell 1, site 128 (In3Sn), an O that was chosen at random, apart from its cell's others", "that_O_in_the_perfect_film": {"its_metals_(and_how_many_O_each_has)": "Sn at 2.05 Å (5 O), In at 2.09 Å (5 O), In at 2.29 Å (6 O), In at 2.30 Å (6 O)", "Bader_charge_e": -1.28, "electron's_potential_energy_over_the_mean_at_O_eV": -0.25, "atoms_within_3.5_Å_xyz": "O 0.00 0.00 0.00; Sn -0.89 -1.83 0.24; In 1.36 0.14 -1.58; In 0.37 1.42 1.76; In -1.68 1.40 -0.71; O -2.41 -0.29 0.77; O 1.65 -0.32 2.20; O -0.49 2.77 0.24; O -0.38 1.41 -2.49; O -2.35 -0.30 -1.81; O 0.54 -2.96 -0.61; O 0.29 -1.07 -2.92; O 3.05 -0.61 -0.37; O -0.63 -2.55 2.07; O -1.11 0.28 3.17; O 2.18 2.31 1.19"}, "cell's_gap_eV": {"r²SCAN": 1.61, "HSE06": 2.61, "DD-PBE0": 3.49, "HISS": 3.57, "HSE06, relaxed": 2.64}, "calculated_static_permittivity_in_the_correction": 13.7, "charges": [{"charge": "+1", "starting_structures": "28", "hydrogen_is": "H on metal", "hydrogen": [{"nearest_O_Å": 2.53, "its_metals": "Sn at 1.84 Å (4 O), In at 2.02 Å (5 O)", "Bader_charge_e": -0.45}], "from_the_chosen_site_Å": 0.49, "film's_change": {"furthest_move": "O by 0.33 Å"}, "atoms_within_3.5_Å_xyz": "H 0.00 0.00 0.00; Sn -0.94 -1.49 0.51; In 1.34 0.50 -1.44; O -2.30 0.19 1.04; O 1.32 -0.01 2.25; In -1.84 1.87 -0.47; O 0.45 -2.64 -0.34; O 0.19 -0.72 -2.68; O -0.43 1.76 -2.17; O -2.41 0.13 -1.52; O 2.92 -0.21 -0.11; In 0.26 1.90 2.25; O -0.54 3.01 0.61; O -0.76 -2.19 2.34; Ga 2.90 -0.80 1.64", "H's_wavenumbers_cm⁻¹": [1429, 911, 729], "formation_energy_eV": {"r²SCAN": 3.3, "HSE06": 3.32, "DD-PBE0": 3.73, "HISS": 4.05, "HSE06, relaxed": 3.45}, "of_which_the_images'_correction_in_r²SCAN_eV": 0.11, "to_add_for_a_free_energy_eV": {"for its O, against 0.2 bar of O₂": {"100 °C": -0.4}, "for its H, against 0.05 bar of H₂": {"100 °C": 0.31, "250 °C": 0.43}, "note": "Those two gases can't be in equilibrium together. In H₂, water sets a far lower potential for O, which wasn't calculated."}}, {"charge": "0", "starting_structures": "9, of which 7 gave electrons to the conduction band", "hydrogen_is": "H on metal", "hydrogen": [{"nearest_O_Å": 2.497, "its_metals": "In at 1.86 Å (4 O), Sn at 1.94 Å (5 O)", "Bader_charge_e": -0.45}], "trapped_electrons": {"of_the_highest_filled_level": "In with 5 O has 26% (and gains 0.43 e), Ga with 4 O has 5% (and gains 0.08 e)", "closest_of_those_metals": "In–Ga at 2.98 Å, against 3.35 in the perfect film"}, "from_the_chosen_site_Å": 0.28, "film's_change": {"furthest_move": "In by 2.12 Å", "move_over_0.5_Å": "1 In and 1 O", "bonds_broken": "3 In–O and 1 Ga–O", "bonds_made": "4 In–O, 1 Ga–O and 1 Sn–O"}, "trapped_electrons'_Kohn–Sham_level_eV": {"r²SCAN": 0.14, "HSE06": -0.26, "DD-PBE0": -1.03, "HISS": -0.74, "HSE06, relaxed": -0.5}, "formation_energy_eV": {"r²SCAN": 4.58, "HSE06": 4.57, "DD-PBE0": 4.64, "HISS": 5.14, "HSE06, relaxed": 4.63}}, {"charge": "−1", "starting_structures": "80, of which 42 gave electrons to the conduction band, 5 trapped their charge elsewhere in the film and 4 went to another place or bonding", "hydrogen_is": "H on metal", "hydrogen": [{"nearest_O_Å": 2.342, "its_metals": "Sn at 1.71 Å (4 O), In at 1.97 Å (5 O)", "Bader_charge_e": -0.39}], "trapped_electrons": {"of_the_highest_filled_level": "In with 4 O has 18% (and gains 0.65 e), Ga with 3 O has 17% (and gains 0.50 e)", "closest_of_those_metals": "In–Ga at 2.63 Å, against 3.35 in the perfect film"}, "from_the_chosen_site_Å": 0.65, "film's_change": {"furthest_move": "O by 1.36 Å", "move_over_0.5_Å": "2 O and 1 In", "bonds_broken": "2 In–O and 2 Ga–O", "bonds_made": "2 In–O and 1 Sn–O"}, "atoms_within_3.5_Å_xyz": "H 0.00 0.00 0.00; Sn -1.09 -1.31 0.22; In 0.96 1.02 -1.38; O -0.16 2.34 -0.07; O 1.44 0.23 2.08; O 0.43 -2.45 -0.56; O -2.50 0.23 0.75; O 2.73 0.02 -0.40; In 0.27 2.03 1.91; O 0.14 -0.36 -2.82; O -0.81 -2.00 2.06; O -2.40 0.41 -1.80; Ga 2.94 -0.59 1.33; In -2.05 2.46 -0.99; In 0.26 -0.81 3.34; O -0.60 2.17 -2.64", "H's_wavenumbers_cm⁻¹": [1967, 796, 640], "trapped_electrons'_Kohn–Sham_level_eV": {"r²SCAN": -0.7, "HSE06": -1.36, "DD-PBE0": -2.18, "HISS": -2.01, "HSE06, relaxed": -1.39}, "formation_energy_eV": {"r²SCAN": 4.75, "HSE06": 4.33, "DD-PBE0": 3.98, "HISS": 4.28, "HSE06, relaxed": 4.35}, "of_which_the_images'_correction_in_r²SCAN_eV": 0.05, "to_add_for_a_free_energy_eV": {"for its O, against 0.2 bar of O₂": {"100 °C": -0.4}, "for its H, against 0.05 bar of H₂": {"100 °C": 0.33}, "note": "Those two gases can't be in equilibrium together. In H₂, water sets a far lower potential for O, which wasn't calculated."}}], "level_(+1/−1)_from_the_conduction_edge_eV": {"r²SCAN": 0.72, "HSE06": 0.5, "DD-PBE0": 0.12, "HISS": 0.11, "HSE06, relaxed": 0.45}, "stable_charge_at_the_conduction_edge,_before_any_hop": {"r²SCAN": "+1", "HSE06": "+1", "DD-PBE0": "+1", "HISS": "+1", "HSE06, relaxed": "+1"}, "those_methods_agree_on_it": true, "formation_energy_of_this_site's_vacancy_with_no_H,_before_any_settling_elsewhere,_by_charge_eV": {"+2": {"r²SCAN": 3.14, "HSE06": 3.24, "DD-PBE0": 4.04, "HISS": 4.38, "HSE06, relaxed": 3.36}, "0": {"r²SCAN": 3.39, "HSE06": 3.05, "DD-PBE0": 3.09, "HISS": 3.41, "HSE06, relaxed": 3.12}}, "energy_of_filling_it_from_H₂,_for_each_H,_with_electrons_at_the_conduction_edge_eV": {"from charge 0 to +1": {"r²SCAN": -0.08, "HSE06": 0.27, "DD-PBE0": 0.64, "HISS": 0.64, "HSE06, relaxed": 0.33}, "from charge +2 to +1": {"r²SCAN": 0.16, "HSE06": 0.08, "DD-PBE0": -0.31, "HISS": -0.33, "HSE06, relaxed": 0.09}}, "notes": ["At charge 0, in r²SCAN, HSE06 and relaxed HSE06, the highest filled level lies over the conduction edge or within 0.6 eV of it, so in a larger cell the band may take its electrons.", "At charge −1, a start whose charge was trapped further off, and so doesn't count as this defect's, lay 0.5 eV lower in the search.", "HSE06's relaxation of the perfect film moved an atom by 0.5 Å, so its formation energies may include a change of the film's own."], "note_on_the_runs": "A run of rough relaxations has up to four, with the time of all and the steps of the longest.", "run_times": ["rough r²SCAN relaxations of a search, in our DFT code, 42 runs (152 atoms): 56 to 1,343 s each on 4 vCPUs (AMD EPYC, AMD EPYC 9755, Intel Xeon).", "relaxations with a learned potential, and not DFT, 2 runs (152 atoms): 6 to 7 s each on one shared H100.", "r²SCAN relaxation and single point, in our DFT code, 5 runs (152 atoms): 135 to 637 s each on 8 vCPUs (AMD EPYC, AMD EPYC 9755).", "single points in HSE06, DD-PBE0, HISS, with the search for lower states, in our DFT code, 4 runs (152 atoms): 37 to 88 s each on one H100.", "HSE06 relaxation and single point, in our DFT code, 4 runs (152 atoms): 24 to 45 s each on one H100.", "r²SCAN force constants by finite differences, in our DFT code, 3 runs (152 atoms): 198 to 243 s each on 8 vCPUs (AMD EPYC 9755, Intel Xeon).", "the molecule O₂ in each method, in our DFT code (2 atoms): 188 s on 8 vCPUs (Intel Xeon).", "the molecule H₂ in each method, in our DFT code (2 atoms): 237 s on 8 vCPUs (Intel Xeon).", "single points in r²SCAN, HSE06, DD-PBE0, HISS, with the search for lower states, in our DFT code (152 atoms): 102 s on one H100.", "single points in HSE06, with the search for lower states, in our DFT code (152 atoms): 38 s on one H100."]}